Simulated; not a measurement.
{"material": "amorphous SiO₂/largely crystalline HfO₂ with an oxide layer of 75% Sr and 25% Ga", "family": "dipole layers between amorphous silica and largely crystalline hafnia", "design": {"dopant": "Sr", "codopant": "Ga", "share": 25}, "added_cations_1e14_per_cm2": {"Ga": 1.81, "Sr": 5.44}, "method": "Learned potentials made this structure. NEP89 quenched the two films, and PET-MAD relaxed them, and then, with every mass set to 25 u, melted the middle of the stack at 5000 K, held it at 3200 K for 4.5 ps, cooled it to 1400 K in 9 ps and then to 100 K, and relaxed it. r²SCAN at 500 eV (PAW, Γ point, dipole correction) then relaxed it for up to 12 steps, towards 0.12 eV/Å. Atoms tagged 0 stayed where the potentials put them, and those tagged 2 moved as one body. The undoped stacks' and crystalline oxides' values were calculated beforehand in the DFT code, with the same PAW files. A threshold shift is the vacuum step of a blank, which is the same stack with a layer of HfO₂, less this stack's.", "check_against_measurements": "This method missed its check: for six elements, differences between mean shifts were 0.32 V off, where 0.25 was allowed and predicting no change gives 0.44. That supports a large change's direction, and not its size. The other quantities are unchecked. No measured shift was compared for Ga. Measured with Sr alone, in other stacks: the most negative of five caps of unknown dose (Kirsch et al., Applied Physics Letters, 2008), whose shifts were 0.25 to 0.6 V in size (Sivasubramani et al., VLSI Symposium 2007).", "limits": "There is no silicon channel, gate metal or fixed charge, and the layer was put at the interface by hand. The potentials have no explicit long-range electrostatics. PET-MAD's energies favour large dipoles more than r²SCAN's do, so it probably exaggerates differences between layers. The slab's free faces can set its gap. The melt's height is fixed by an assumed volume for each oxide, which the added thickness mostly repeats.", "note": "This is one small glass. Its step scatters from glass to glass by 0.6 to 1.2 V, depending on the layer, so only the mean of many is a prediction. A state's shares are as the DFT code divides it among the atoms, and another division would give other shares.", "zero_of_the_shifts": "The blank only adds HfO₂ to HfO₂, which should shift nothing, yet its vacuum step lies 0.26 ± 0.05 V from that of the stack with no layer, for an unknown cause. So the zero of these shifts is unsure by about that much, and those from the blank were mostly more negative than the measured ones.", "threshold_shift_of_all_cells_V": {"mean": -0.777, "standard_error": 0.074, "cells": 128, "mean_from_the_stack_with_no_layer": -0.512}, "r2SCAN": {"vacuum_step_hafnia_less_silica_eV": -1.022, "slab_gap_eV": 4.273, "highest_filled_state_shares": {"O": 0.94, "Si": 0.01, "Hf": 0.03, "Sr": 0.01, "Ga": 0.01}, "lowest_empty_state_shares": {"O": 0.4, "Si": 0.0, "Hf": 0.6, "Sr": 0.0, "Ga": 0.0}, "threshold_shift_V": -0.149, "largest_force_left_eV_per_angstrom": 0.103, "dopants": {"Ga": {"effective_coordination_number": 4.09, "oxygen_bond_angstrom": 1.891, "share_of_its_oxygens_on_Si": 0.33, "share_of_its_oxygens_on_Hf": 0.67}, "Sr": {"effective_coordination_number": 5.01, "oxygen_bond_angstrom": 2.514, "share_of_its_oxygens_on_Si": 0.62, "share_of_its_oxygens_on_Hf": 0.54}}, "Si_O_Si_bridges": 41, "oxygens_on_one_Si": 14, "O_O_bonds": 0}, "structure_from_the_learned_potentials": {"cell_angstrom": [10.5, 10.5, 29.0], "elements": "O O O O O Si Si O O O O O O O Si O O Si O O O Si Si Si Si O O Si O O O Si O Si O O O O O O O Si O O O Si O Si O O Si Si O O Si O Si O O Si Si O O O Si O Si O O Si O Si Hf Hf Hf Hf Hf O O O O Hf O O Hf O Hf Hf Hf O O O O Hf O Hf O O O O O O O O O O O O O O O Hf Hf O Hf O Hf O O O Hf O Hf O O O O Hf O Hf O Hf Hf Hf O O O O O O O O O Hf Sr Sr O O Sr O O O Sr O Sr Sr Ga Ga O O O", "tags": "11101111001111100001111010001011000001101101100001000001001011000110000121212121212221212211122211122221221121121221221211112211111121221221221111111111111111111", "positions_angstrom": [[0.996, 5.456, 14.501], [1.372, 2.368, 10.688], [2.278, 4.674, 10.088], [6.349, 4.383, 5.81], [6.895, 9.054, 9.221], [2.524, 5.556, 15.026], [2.735, 3.274, 10.894], [5.298, 6.472, 11.867], [3.03, 7.819, 6.162], [0.044, 4.913, 8.54], [2.638, 0.184, 9.832], [7.568, 5.11, 11.356], [7.656, 0.073, 11.222], [3.896, 2.552, 10.026], [0.319, 1.111, 16.234], [4.617, 9.996, 6.331], [5.6, 1.878, 5.816], [1.66, 4.864, 8.597], [2.139, 3.711, 7.564], [2.835, 3.495, 12.45], [7.446, 7.854, 11.528], [6.914, 1.51, 11.615], [2.491, 9.132, 9.407], [7.954, 4.515, 6.074], [6.683, 6.451, 11.077], [3.749, 8.804, 8.511], [10.024, 2.492, 7.496], [2.183, 3.877, 5.944], [6.35, 2.293, 10.299], [4.959, 3.397, 7.89], [9.971, 1.122, 14.883], [8.682, 3.906, 11.41], [3.728, 3.622, 5.514], [8.817, 10.15, 6.21], [9.662, 0.844, 5.479], [1.021, 2.878, 5.348], [1.15, 9.013, 8.509], [1.605, 0.141, 12.168], [6.469, 6.515, 9.445], [2.187, 6.271, 8.002], [9.989, 4.386, 12.165], [2.026, 9.031, 12.328], [5.723, 0.973, 8.289], [9.321, 8.668, 10.036], [3.419, 6.06, 13.749], [6.803, 7.678, 8.361], [1.872, 5.429, 5.535], [10.202, 9.527, 8.993], [5.679, 7.827, 7.192], [5.553, 8.125, 14.529], [5.149, 3.364, 6.262], [10.038, 2.383, 5.868], [9.385, 9.998, 7.712], [8.171, 4.303, 7.69], [5.798, 0.552, 6.707], [3.538, 8.998, 12.914], [9.48, 3.697, 8.438], [8.848, 3.365, 5.328], [8.07, 2.56, 12.195], [4.233, 8.568, 6.997], [7.819, 9.102, 10.564], [9.021, 3.31, 9.918], [7.244, 10.468, 6.327], [8.555, 5.945, 5.558], [9.135, 7.288, 6.277], [2.179, 8.322, 10.806], [5.226, 2.312, 9.113], [8.223, 7.359, 7.636], [0.26, 7.228, 6.455], [1.817, 6.752, 6.49], [8.934, 8.699, 5.476], [1.369, 0.785, 10.654], [1.03, 1.39, 23.236], [5.024, 4.92, 19.637], [3.624, 3.14, 22.151], [0.096, 8.36, 19.547], [8.873, 6.64, 22.128], [6.79, 8.774, 18.572], [2.508, 4.888, 21.855], [6.373, 3.606, 19.012], [7.753, 4.89, 21.843], [2.468, 3.276, 17.603], [4.995, 3.144, 23.624], [7.437, 10.134, 23.661], [6.289, 1.388, 23.247], [6.643, 6.715, 16.792], [3.625, 6.641, 22.148], [8.086, 3.054, 18.204], [8.871, 10.139, 22.127], [2.182, 3.137, 23.672], [6.348, 6.474, 19.59], [2.63, 6.772, 16.11], [4.199, 8.062, 17.9], [6.29, 4.889, 23.244], [10.24, 3.139, 23.603], [1.034, 4.887, 23.238], [9.0, 6.991, 20.066], [3.945, 4.984, 17.982], [1.149, 3.264, 19.434], [5.035, 1.396, 21.665], [5.035, 8.39, 21.664], [7.438, 6.64, 23.658], [2.18, 6.64, 23.664], [1.552, 8.33, 17.948], [7.754, 8.389, 21.84], [10.282, 1.393, 21.646], [9.011, 4.95, 18.344], [9.155, 2.724, 19.914], [10.282, 8.394, 21.648], [5.952, 1.243, 12.878], [1.326, 5.02, 17.706], [6.291, 8.387, 23.242], [5.728, 8.586, 16.373], [7.438, 3.141, 23.66], [1.034, 8.391, 23.235], [1.054, 6.535, 19.692], [3.623, 10.143, 22.147], [4.994, 10.143, 23.619], [7.009, 1.174, 18.589], [2.179, 10.14, 23.668], [2.756, 9.982, 17.809], [9.167, 10.114, 19.894], [5.088, 1.681, 19.173], [4.3, 10.228, 19.527], [10.241, 6.641, 23.602], [4.994, 6.641, 23.624], [4.192, 10.059, 16.342], [5.187, 8.238, 19.607], [2.12, 1.33, 18.351], [2.546, 6.549, 18.179], [3.961, 3.153, 20.048], [7.972, 6.738, 18.355], [8.871, 3.14, 22.128], [0.348, 1.373, 19.602], [2.506, 1.392, 21.853], [10.282, 4.888, 21.65], [7.287, 9.898, 16.229], [2.509, 8.393, 21.854], [5.032, 4.894, 21.665], [7.511, 3.135, 16.312], [10.238, 10.145, 23.601], [7.753, 1.389, 21.849], [1.295, 10.306, 16.279], [8.19, 10.12, 18.069], [0.73, 3.111, 13.817], [1.293, 5.994, 12.123], [0.016, 0.334, 9.936], [9.778, 1.136, 17.617], [3.985, 0.572, 14.096], [1.254, 10.027, 19.783], [0.987, 8.206, 13.179], [3.794, 6.674, 20.03], [7.67, 1.349, 14.732], [9.324, 8.281, 17.787], [5.506, 4.534, 16.048], [0.517, 7.957, 15.591], [4.545, 7.4, 13.233], [0.195, 4.87, 19.403], [3.108, 4.14, 15.606], [4.372, 2.298, 17.482], [1.162, 2.495, 16.227]]}, "structure_after_r2SCAN": {"cell_angstrom": [10.5, 10.5, 29.0], "elements": "O O O O O Si Si O O O O O O O Si O O Si O O O Si Si Si Si O O Si O O O Si O Si O O O O O O O Si O O O Si O Si O O Si Si O O Si O Si O O Si Si O O O Si O Si O O Si O Si Hf Hf Hf Hf Hf O O O O Hf O O Hf O Hf Hf Hf O O O O Hf O Hf O O O O O O O O O O O O O O O Hf Hf O Hf O Hf O O O Hf O Hf O O O O Hf O Hf O Hf Hf Hf O O O O O O O O O Hf Sr Sr O O Sr O O O Sr O Sr Sr Ga Ga O O O", "tags": "11101111001111100001111010001011000001101101100001000001001011000110000121212121212221212211122211122221221121121221221211112211111121221221221111111111111111111", "positions_angstrom": [[1.29, 5.398, 14.521], [1.373, 2.392, 10.628], [2.301, 4.688, 10.069], [6.349, 4.383, 5.81], [6.891, 9.039, 9.241], [2.876, 5.511, 14.873], [2.738, 3.285, 10.867], [5.29, 6.576, 11.698], [3.03, 7.819, 6.162], [0.044, 4.913, 8.54], [2.626, 0.23, 9.755], [7.546, 5.081, 11.374], [7.691, 0.059, 11.224], [3.913, 2.557, 10.028], [0.832, 1.02, 16.043], [4.617, 9.996, 6.331], [5.6, 1.878, 5.816], [1.66, 4.864, 8.597], [2.139, 3.711, 7.564], [2.816, 3.52, 12.416], [7.52, 7.812, 11.511], [6.952, 1.509, 11.606], [2.498, 9.163, 9.395], [7.954, 4.515, 6.074], [6.718, 6.442, 11.027], [3.749, 8.804, 8.511], [10.024, 2.492, 7.496], [2.183, 3.877, 5.944], [6.368, 2.281, 10.295], [4.959, 3.397, 7.89], [10.375, 1.011, 14.768], [8.709, 3.923, 11.405], [3.728, 3.622, 5.514], [8.817, 10.15, 6.21], [9.662, 0.844, 5.479], [1.021, 2.878, 5.348], [1.15, 9.013, 8.509], [1.643, 0.169, 12.115], [6.539, 6.471, 9.398], [2.187, 6.271, 8.002], [10.001, 4.444, 12.158], [2.124, 9.089, 12.325], [5.723, 0.973, 8.289], [9.336, 8.655, 10.022], [3.499, 6.13, 13.498], [6.803, 7.678, 8.361], [1.872, 5.429, 5.535], [10.202, 9.527, 8.993], [5.679, 7.827, 7.192], [5.826, 8.041, 14.378], [5.149, 3.364, 6.262], [10.038, 2.383, 5.868], [9.385, 9.998, 7.712], [8.171, 4.303, 7.69], [5.798, 0.552, 6.707], [3.63, 9.103, 12.939], [9.48, 3.697, 8.438], [8.848, 3.365, 5.328], [8.132, 2.55, 12.171], [4.233, 8.568, 6.997], [7.842, 9.085, 10.567], [9.039, 3.315, 9.92], [7.244, 10.468, 6.327], [8.555, 5.945, 5.558], [9.135, 7.288, 6.277], [2.273, 8.371, 10.807], [5.235, 2.313, 9.115], [8.223, 7.359, 7.636], [0.26, 7.228, 6.455], [1.817, 6.752, 6.49], [8.934, 8.699, 5.476], [1.375, 0.808, 10.618], [1.624, 1.344, 23.033], [5.564, 4.876, 19.433], [4.218, 3.094, 21.948], [0.63, 8.315, 19.352], [9.467, 6.594, 21.925], [7.33, 8.747, 18.425], [3.102, 4.842, 21.653], [6.903, 3.64, 18.642], [8.347, 4.845, 21.64], [2.99, 3.247, 17.361], [5.589, 3.098, 23.422], [8.031, 10.088, 23.458], [6.883, 1.342, 23.044], [7.185, 6.695, 16.593], [4.219, 6.596, 21.946], [8.646, 3.012, 17.987], [9.465, 10.094, 21.924], [2.776, 3.091, 23.469], [6.881, 6.433, 19.385], [3.094, 6.736, 15.934], [4.719, 7.99, 17.705], [6.884, 4.844, 23.042], [10.834, 3.093, 23.4], [1.628, 4.841, 23.035], [9.551, 6.948, 19.862], [4.45, 4.93, 17.796], [1.703, 3.222, 19.204], [5.629, 1.35, 21.463], [5.629, 8.344, 21.461], [8.033, 6.594, 23.456], [2.774, 6.594, 23.462], [2.052, 8.271, 17.77], [8.348, 8.343, 21.637], [10.876, 1.347, 21.443], [9.541, 4.919, 18.123], [9.726, 2.698, 19.7], [10.876, 8.348, 21.445], [6.033, 1.24, 12.892], [1.837, 4.97, 17.49], [6.885, 8.341, 23.04], [6.201, 8.534, 16.176], [8.032, 3.095, 23.458], [1.628, 8.345, 23.033], [1.585, 6.477, 19.497], [4.217, 10.097, 21.945], [5.588, 10.097, 23.417], [7.55, 1.155, 18.39], [2.773, 10.094, 23.466], [3.261, 9.916, 17.676], [9.731, 10.067, 19.694], [5.607, 1.631, 18.889], [4.84, 10.184, 19.338], [10.835, 6.595, 23.399], [5.588, 6.595, 23.421], [4.734, 10.056, 16.254], [5.717, 8.189, 19.41], [2.716, 1.302, 18.155], [3.069, 6.494, 17.984], [4.562, 3.092, 19.838], [8.493, 6.706, 18.166], [9.465, 3.094, 21.925], [0.919, 1.331, 19.404], [3.1, 1.346, 21.65], [10.876, 4.842, 21.447], [7.8, 9.797, 16.056], [3.103, 8.347, 21.652], [5.626, 4.848, 21.462], [8.148, 3.032, 16.081], [10.832, 10.1, 23.399], [8.347, 1.343, 21.647], [1.866, 10.258, 16.061], [8.713, 10.074, 17.88], [0.766, 3.157, 13.774], [1.383, 6.02, 12.105], [0.012, 0.34, 9.927], [10.364, 1.05, 17.457], [4.057, 0.706, 14.208], [1.833, 9.986, 19.56], [1.084, 8.231, 13.141], [4.338, 6.618, 19.833], [8.029, 1.178, 14.546], [9.839, 8.248, 17.597], [6.07, 4.441, 15.958], [0.893, 7.855, 15.517], [4.652, 7.484, 13.135], [0.728, 4.819, 19.187], [3.608, 4.15, 15.403], [4.926, 2.303, 17.2], [1.699, 2.395, 15.986]]}, "run_times": ["melt and quench of 2 cells with the learned potential PET-MAD, 64 runs (161 atoms): 2,079 to 7,228 s each on 4 vCPUs (AMD EPYC, Intel Xeon).", "r²SCAN relaxation, 128 runs (161 atoms): 100 to 903 s each on 16 vCPUs (AMD EPYC, Intel Xeon).", "HSE06 single point, 4 runs (161 atoms): 386 to 603 s each on 16 vCPUs (AMD EPYC)."]}